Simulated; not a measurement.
{"formula": "BaLa2Ga6", "space_group": "P6/mmm", "property": "optical response and colour of a metal", "method": {"name": "r²SCAN", "program": "dft", "known_error": "In our tests on 21 metals, its reflectance near 633 nm missed the measured one by 4 percentage points in the median, but by 19 to 28 in copper, TiN and AuAl₂, and in an earlier test by 38 in VN."}, "notes": ["The spectrum is that of independent particles, without local fields or spin–orbit coupling. The free electrons' damping isn't calculated, but taken as 0.1 eV. The transitions between bands are smeared by 0.1 eV, and their lifetimes, which would smooth peaks and dips, are left out.", "A reflectance is a flat surface's at normal incidence, and the colour is that of its mirror reflection in daylight. They and ε are means over polarisations. The film is free-standing and has that mean ε, and the sunlight is AM1.5G. The sphere is far smaller than the wavelength, and a value for a range is a mean over photon energy. The dip is the lowest clear local minimum from 390 to 750 nm, and its place is only rough.", "r²SCAN misplaces the f levels of La, so the transitions from or to them are unreliable.", "The lowest plasmon is taken as the first energy at which ε₁ rises through zero with an ε₂ under 2, or under 5 if that zero is sharp. The strongest peak of energy loss can lie far higher. Over 8 eV ε₁ often grazes zero, so the plasmon can be many eV wide, and another zero could have counted. Its energy hasn't been tested against measurement."], "values": {"unscreened_plasma_energy_of_free_electrons_eV": 2.83, "least_unscreened_plasma_energy_over_polarisations_eV": 2.63, "polarisation_of_plasmon_and_onset": "across c", "lowest_plasmon_eV": 11.9, "interband_onset_eV": null, "reflectance_percent": {"450 nm": 47, "550 nm": 43, "633 nm": 38, "650 nm": 39}, "permittivity_at_633_nm": {"ε1": 4.9, "ε2": 11}, "dip_in_reflectance": {"wavelength_nm": 620, "reflectance_percent": 38}, "interband_ε2": {"0.5 eV": 24, "0.75 eV": 21, "1 eV": 17, "1.25 eV": 24, "1.5 eV": 24, "2 eV": 11, "3 eV": 13, "5 eV": 8.0}, "colour_CIELAB": {"L*": 71, "a*": -3, "b*": -5, "C*": 5}, "sunlight_absorbed_by_an_opaque_piece_percent": 52, "daylight_through_a_10_nm_film_percent": 31, "width_of_hyperbolic_range_eV": 0.0, "absorption_of_a_small_sphere_in_water_um2_per_um3": {"400 to 700 nm": 14, "700 to 1350 nm": 6.5}, "mean_interband_ε2_from_800_to_2500_nm": 22}, "structure": {"cell": {"a": 7.528, "c": 4.655}, "sites": [["Ba", "1a", 0, 0, 0], ["La", "2c", "1/3", "2/3", 0], ["Ga", "6k", 0.3378, 0, 0.5]], "relaxed_in": "r²SCAN", "starting_structure": "a calculated one from the Alexandria database"}, "ground_state": {"method": "r²SCAN", "program": "dft", "energy_above_hull_meV_per_atom": 39, "magnetic_order": "none"}, "notes_on_the_results": {"notes": ["The free electrons' plasma energy is 2.83 eV (2.9 across c and 2.6 along c). The plasmon is given for light polarised across c, where the crystal conducts best. That polarisation's ε₁ first rises through zero at 0.66 eV, but with an ε₂ of 24 that is too damped to count as a plasmon. The lowest zero that is sharp, or has little loss, is the plasmon at 11.90 eV.", "Up to 8 eV, the mean ε₂ of the transitions between bands has local peaks of 27 at 1.4 eV and 16 at 2.5 eV. For light polarised across c, the ε₂ of the transitions between bands is already over 1 at 0.3 eV, the lowest energy that is looked at, so no onset is given. A clear window, in which it stays under 1 just above the plasmon, is looked for only where the plasmon lies under 5 eV.", "At 633 nm, by axis, ε is 3.8 + 13i across c and 7.1 + 7.2i along c. Depending on the polarisation, it reflects 42% across c and 31% along c, a contrast of 11 points.", "Between 0.5 and 5 eV, a small sphere of it in water absorbs with its most prominent peak at 1.79 eV, where its cross-section for each volume is 12 μm² per μm³ and ε is 0.04 + 14i for the polarisation that absorbs most. By 5 eV that cross-section has risen further, to 61. The sphere's plasmon needs ε₁ near −3.5 and a small ε₂.", "From 2.69 eV to 3.62 eV, ε₁ is negative for one polarisation and positive for another, and that is the widest of several such stretches. But to count as hyperbolic it has to be larger in size than ε₂ in both, and no such range is 0.05 eV wide. Within that stretch it comes nearest at 3.24 eV, where ε is −2.1 + 12i across c and 3.9 + 9.1i along c."]}, "run_times": {"this_property": ["r²SCAN single point with independent-particle optics (9 atoms, 360 k-points, 149 bands, k·p interpolation between the k-points): 2.2 min on 4 vCPUs (Intel Xeon)."]}}